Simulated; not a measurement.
{"material": "amorphous Dy₀.₉Si₀.₁O₁.₅₅ on SiGe", "family": "amorphous insulators on silicon, germanium and other cubic channels", "design": {"channel": "SiGe", "host": "Dy", "guest": "Si", "share": 0.1, "nitrogen": 0}, "what": "one periodic stack of amorphous Dy₀.₉Si₀.₁O₁.₅₅ and SiGe(001), with two interfaces", "formula": "Dy40Ge44O84Si48", "method": "A stack is periodic, with two abrupt interfaces on SiGe(001), and has no native oxide, interlayer, hydrogen or fixed charge. The insulator has just enough extra anions to take the electrons of the faces' cut bonds. The channel is an unstrained, ordered cell of eight atoms, and not a random alloy. The insulator was melted and quenched between the faces by the learned potential PET-MAD, with every mass set to 25 u, under restraints that keep the channel whole, its back bonds free of anions, the anions apart and the film unpolarised. Then r²SCAN relaxed it for up to about eight steps at one k-point, with the channel's inner planes held, and lined up the two sides by the potentials at their atoms. The insulator's edges are medians over 6 cells of the glass alone, which PET-MAD quenched and r²SCAN relaxed. They are from PBE0 with 1/ε∞ of exact exchange, in one snapshot of PET-MAD's zero-point and 300 K vibrations. The channel's edges are HSE06's at r²SCAN's lattice, with the valence edge raised as spin–orbit coupling raises r²SCAN's. The code is our DFT code, but for the channel's lattice and spin–orbit shift and the glass's ε∞, which are VASP's.", "check_against_measurements": {"summary": "This method failed its check, against internal photoemission from one group on 12 channels and photoemission from seven groups on silicon. Between channels, a change in the insulator's conduction edge over the channel's valence edge was 0.68 eV off (root mean square), where 0.5 was allowed and predicting no change gives 0.70. A change of insulator was 0.69 eV off for electrons, against 0.64, and 0.87 for holes, against 0.92. Without silica, both were about twice as far off as predicting no change. Against internal photoemission, the conduction edges of insulators other than silica lay 0.5 eV too low on silicon, on average, and 0.5 eV too high on germanium. Barriers for holes were 0.7 eV too high on average, and Al₂O₃'s and HfO₂'s on silicon 0.9 to 2.3 eV too high. Nine of the alloy channels weren't compared, SiGe among them. The channel's gap, which the barrier for electrons subtracts, is unchecked, as are the density, the permittivity and the bonds.", "properties": {}}, "known_limit": "Where our DFT code holds a lanthanide's 4f shell in the core, it uses pslibrary's PAW files with an added f projector. That projector was set by agreement with VASP, so a repeat in VASP isn't wholly independent.", "caveats": ["The potential feels no long-range field, and it sets where the ions near the interface end up, and so the interface's dipole. Melting eight pairs again in r²SCAN moved their mean barriers by up to 0.7 eV, and the standard errors leave that out.", "A stack has a gap if r²SCAN gives it over 0.3 eV at its one k-point. The others are averaged in, and the mean is unsound if they are the majority.", "The learned potential treated Dy as Y. DFT has Dy with its 4f shell in the core, so the edges leave out any 4f levels.", "By our own rule, a cell is partly crystallised if its cations' strongest Bragg peak is over half a perfect crystal's. Glassy ones have 0.15 to 0.4 of it, and some lie between.", "The hybrid's gaps of these glasses can miss those of real films by about 2 eV either way. Silica's is 9.9 eV against a measured 8.9 (Afanas'ev and Stesmans, 2000)."], "this_stack": {"electron_barrier_ev": 2.048, "hole_barrier_ev": 2.697, "r2scan_gap_at_one_k_point_ev": 1.023}, "mean_of_all_stacks": {"electron_barrier_ev": 1.924, "hole_barrier_ev": 2.821, "percent_with_a_gap": 100.0}, "partly_crystallised": false, "strongest_bragg_peak_of_the_cations": 0.255, "mean_atom_of_the_channel_faces": {"bonds_to_insulator_anions": 2.062, "bonds_to_insulator_cations": 0.0, "bonds_along_the_face": 0.0, "share_with_under_four_bonds": 0.0}, "largest_force_left_ev_angstrom": 0.059, "quench_ps": 13.8, "structure_from_learned_potential": {"lattice_angstrom": [[11.106, 0.0, 0.0], [0.0, 11.106, 0.0], [0.0, 0.0, 30.853]], "sites_fractional": [["Si", 0.0184, 0.0238, 0.4497], ["Ge", 0.229, 0.2306, 0.452], ["Si", 0.9517, 0.4814, 0.463], ["Ge", 0.2681, 0.76, 0.4504], ["Si", 0.4716, 0.9794, 0.452], ["Ge", 0.763, 0.2709, 0.4349], ["Si", 0.5319, 0.5274, 0.4541], ["Ge", 0.7154, 0.7608, 0.447], ["Si", 0.109, 0.3844, 0.4136], ["Ge", 0.3736, 0.1239, 0.406], ["Si", 0.1243, 0.8786, 0.4074], ["Ge", 0.3827, 0.6187, 0.4069], ["Si", 0.6207, 0.3966, 0.4008], ["Ge", 0.8889, 0.1249, 0.3999], ["Si", 0.604, 0.8854, 0.4001], ["Ge", 0.874, 0.6307, 0.4115], ["Si", 0.0102, 0.2579, 0.36], ["Ge", 0.2462, 0.0004, 0.3599], ["Si", 0.0035, 0.7497, 0.3633], ["Ge", 0.2428, 0.4983, 0.364], ["Si", 0.5025, 0.2521, 0.3614], ["Ge", 0.7469, 0.0016, 0.3594], ["Si", 0.497, 0.7458, 0.3586], ["Ge", 0.7541, 0.5118, 0.3588], ["Si", 0.1223, 0.125, 0.315], ["Ge", 0.3778, 0.375, 0.315], ["Si", 0.1223, 0.625, 0.315], ["Ge", 0.3778, 0.875, 0.315], ["Si", 0.6223, 0.125, 0.315], ["Ge", 0.8778, 0.375, 0.315], ["Si", 0.6223, 0.625, 0.315], ["Ge", 0.8778, 0.875, 0.315], ["Si", 0.0027, 0.0, 0.27], ["Ge", 0.2472, 0.25, 0.27], ["Si", 0.0027, 0.5, 0.27], ["Ge", 0.2472, 0.75, 0.27], ["Si", 0.5027, 0.0, 0.27], ["Ge", 0.7472, 0.25, 0.27], ["Si", 0.5027, 0.5, 0.27], ["Ge", 0.7472, 0.75, 0.27], ["Si", 0.1223, 0.375, 0.225], ["Ge", 0.3778, 0.125, 0.225], ["Si", 0.1223, 0.875, 0.225], ["Ge", 0.3778, 0.625, 0.225], ["Si", 0.6223, 0.375, 0.225], ["Ge", 0.8778, 0.125, 0.225], ["Si", 0.6223, 0.875, 0.225], ["Ge", 0.8778, 0.625, 0.225], ["Si", 0.0027, 0.25, 0.18], ["Ge", 0.2472, 0.0, 0.18], ["Si", 0.0027, 0.75, 0.18], ["Ge", 0.2472, 0.5, 0.18], ["Si", 0.5027, 0.25, 0.18], ["Ge", 0.7472, 0.0, 0.18], ["Si", 0.5027, 0.75, 0.18], ["Ge", 0.7472, 0.5, 0.18], ["Si", 0.1223, 0.125, 0.135], ["Ge", 0.3778, 0.375, 0.135], ["Si", 0.1223, 0.625, 0.135], ["Ge", 0.3778, 0.875, 0.135], ["Si", 0.6223, 0.125, 0.135], ["Ge", 0.8778, 0.375, 0.135], ["Si", 0.6223, 0.625, 0.135], ["Ge", 0.8778, 0.875, 0.135], ["Si", 0.0031, 0.9971, 0.0894], ["Ge", 0.2544, 0.2474, 0.0896], ["Si", 0.9993, 0.5029, 0.0902], ["Ge", 0.2541, 0.7485, 0.0892], ["Si", 0.4996, 0.0044, 0.0889], ["Ge", 0.7486, 0.2509, 0.088], ["Si", 0.5044, 0.4988, 0.0886], ["Ge", 0.7481, 0.7538, 0.0892], ["Si", 0.1246, 0.3763, 0.0489], ["Ge", 0.3957, 0.1406, 0.0396], ["Si", 0.1285, 0.8742, 0.0452], ["Ge", 0.389, 0.6321, 0.0416], ["Si", 0.6125, 0.3667, 0.0421], ["Ge", 0.8844, 0.1229, 0.0427], ["Si", 0.621, 0.8814, 0.0447], ["Ge", 0.8847, 0.6351, 0.0436], ["Si", 0.0249, 0.2419, 0.0024], ["Ge", 0.2358, 0.0229, 0.0013], ["Si", 0.0361, 0.7343, 0.9977], ["Ge", 0.2392, 0.5106, 0.0031], ["Si", 0.5301, 0.2261, 0.977], ["Ge", 0.7383, 0.0113, 0.9962], ["Si", 0.5283, 0.7459, 0.9959], ["Ge", 0.7314, 0.5218, 0.0028], ["Dy", 0.5218, 0.4801, 0.8979], ["Dy", 0.2389, 0.4689, 0.8387], ["O", 0.2021, 0.8118, 0.6814], ["O", 0.6098, 0.6469, 0.4697], ["O", 0.6507, 0.3267, 0.8768], ["O", 0.0809, 0.0469, 0.6568], ["O", 0.5031, 0.7474, 0.7967], ["O", 0.4468, 0.2543, 0.5834], ["O", 0.2492, 0.9669, 0.9474], ["O", 0.7514, 0.294, 0.6439], ["Dy", 0.7644, 0.4048, 0.8233], ["Dy", 0.2294, 0.0695, 0.8107], ["O", 0.8311, 0.4719, 0.5954], ["Dy", 0.7772, 0.2874, 0.9278], ["O", 0.8326, 0.7061, 0.6434], ["O", 0.7282, 0.8076, 0.8725], ["Dy", 0.4368, 0.9679, 0.9138], ["O", 0.7944, 0.4989, 0.9495], ["O", 0.7095, 0.7413, 0.7303], ["O", 0.5786, 0.0443, 0.8649], ["O", 0.5206, 0.5026, 0.7184], ["Dy", 0.7353, 0.9386, 0.7223], ["O", 0.5854, 0.3475, 0.7877], ["O", 0.3558, 0.9254, 0.8527], ["O", 0.2751, 0.4624, 0.5968], ["O", 0.237, 0.2391, 0.6436], ["O", 0.771, 0.4995, 0.6822], ["Dy", 0.09, 0.4468, 0.6387], ["O", 0.2114, 0.1245, 0.7361], ["O", 0.8512, 0.1222, 0.7296], ["O", 0.9405, 0.9771, 0.4906], ["Dy", 0.8769, 0.6371, 0.7255], ["O", 0.2393, 0.435, 0.6939], ["O", 0.5758, 0.8285, 0.6526], ["O", 0.5434, 0.9909, 0.7312], ["O", 0.6584, 0.1464, 0.9734], ["O", 0.9282, 0.6488, 0.8877], ["Dy", 0.6072, 0.1665, 0.6159], ["O", 0.1251, 0.1472, 0.979], ["O", 0.1319, 0.6556, 0.8456], ["Si", 0.8928, 0.1684, 0.7773], ["Dy", 0.1074, 0.9478, 0.7261], ["O", 0.0524, 0.3288, 0.5797], ["O", 0.6392, 0.5558, 0.8461], ["O", 0.953, 0.5319, 0.512], ["O", 0.9357, 0.3109, 0.7782], ["Dy", 0.6065, 0.6477, 0.6768], ["O", 0.3046, 0.2612, 0.5011], ["O", 0.1187, 0.1163, 0.4719], ["Dy", 0.2461, 0.2761, 0.57], ["O", 0.4818, 0.8144, 0.9536], ["O", 0.7188, 0.9242, 0.795], ["O", 0.2966, 0.4301, 0.9592], ["Dy", 0.5471, 0.8252, 0.5366], ["O", 0.908, 0.1183, 0.8986], ["O", 0.4125, 0.1191, 0.7917], ["Si", 0.7399, 0.4398, 0.635], ["O", 0.5218, 0.0347, 0.497], ["Dy", 0.0225, 0.7711, 0.6487], ["Dy", 0.655, 0.3674, 0.7218], ["Dy", 0.2455, 0.6347, 0.5621], ["O", 0.943, 0.8551, 0.5854], ["O", 0.3902, 0.8633, 0.4699], ["Dy", 0.0209, 0.2473, 0.8516], ["O", 0.0124, 0.0928, 0.7939], ["O", 0.3949, 0.6401, 0.6638], ["O", 0.0009, 0.3177, 0.6819], ["Dy", 0.516, 0.2588, 0.5163], ["O", 0.8945, 0.1237, 0.5645], ["O", 0.4349, 0.1586, 0.9432], ["Dy", 0.8782, 0.3221, 0.5497], ["Si", 0.999, 0.7217, 0.8479], ["O", 0.9593, 0.3204, 0.9652], ["O", 0.2197, 0.8857, 0.779], ["O", 0.6776, 0.1913, 0.4725], ["O", 0.1991, 0.0753, 0.5846], ["O", 0.5662, 0.3533, 0.9549], ["O", 0.1308, 0.3848, 0.8908], ["Dy", 0.3036, 0.7504, 0.8239], ["Dy", 0.4099, 0.1211, 0.7168], ["O", 0.4975, 0.4459, 0.4946], ["O", 0.9809, 0.8113, 0.958], ["Dy", 0.0557, 0.9873, 0.9154], ["Dy", 0.4078, 0.4179, 0.6513], ["Dy", 0.906, 0.1624, 0.6591], ["O", 0.0524, 0.6029, 0.6907], ["O", 0.1661, 0.1247, 0.8786], ["Dy", 0.0336, 0.0004, 0.5544], ["O", 0.3875, 0.3384, 0.8707], ["O", 0.7644, 0.9363, 0.9471], ["Dy", 0.5228, 0.2248, 0.8381], ["O", 0.1129, 0.6136, 0.979], ["O", 0.5155, 0.2578, 0.6818], ["Dy", 0.7406, 0.0507, 0.5179], ["O", 0.8671, 0.3575, 0.4715], ["O", 0.7892, 0.1708, 0.815], ["O", 0.075, 0.6347, 0.5973], ["O", 0.6276, 0.9839, 0.5723], ["Dy", 0.7927, 0.7426, 0.9303], ["O", 0.6, 0.4786, 0.6288], ["O", 0.007, 0.864, 0.8636], ["O", 0.6345, 0.6493, 0.9778], ["Dy", 0.3833, 0.8314, 0.6429], ["Dy", 0.5199, 0.9447, 0.8], ["Dy", 0.1289, 0.3042, 0.7357], ["Dy", 0.5005, 0.548, 0.7889], ["Dy", 0.2461, 0.6266, 0.7118], ["O", 0.6948, 0.7319, 0.5665], ["Dy", 0.7189, 0.7192, 0.8091], ["O", 0.1784, 0.3053, 0.8052], ["O", 0.3773, 0.7768, 0.575], ["O", 0.7528, 0.5271, 0.7685], ["Dy", 0.7405, 0.8713, 0.6162], ["Si", 0.2117, 0.096, 0.6376], ["O", 0.6852, 0.2365, 0.5552], ["Dy", 0.7729, 0.9982, 0.8604], ["O", 0.7126, 0.8615, 0.4914], ["O", 0.2999, 0.5798, 0.7779], ["O", 0.8919, 0.3786, 0.8781], ["O", 0.3297, 0.0254, 0.6571], ["Dy", 0.2664, 0.2643, 0.9216], ["O", 0.2106, 0.693, 0.497], ["O", 0.7473, 0.0407, 0.6544], ["O", 0.9234, 0.7028, 0.8027], ["Dy", 0.9955, 0.4916, 0.9236], ["O", 0.392, 0.5815, 0.858], ["O", 0.94, 0.8531, 0.7099], ["Dy", 0.876, 0.6549, 0.5686]]}, "structure_after_r2scan": {"lattice_angstrom": [[11.106, 0.0, 0.0], [0.0, 11.106, 0.0], [0.0, 0.0, 30.853]], "sites_fractional": [["Si", 0.0157, 0.0255, 0.4518], ["Ge", 0.2302, 0.2291, 0.4508], ["Si", 0.9677, 0.4891, 0.4624], ["Ge", 0.273, 0.7651, 0.4505], ["Si", 0.4747, 0.9821, 0.4503], ["Ge", 0.7764, 0.2735, 0.441], ["Si", 0.5282, 0.5163, 0.4533], ["Ge", 0.7101, 0.7509, 0.4469], ["Si", 0.1147, 0.3843, 0.413], ["Ge", 0.371, 0.1218, 0.4047], ["Si", 0.1235, 0.8791, 0.4094], ["Ge", 0.3827, 0.6198, 0.407], ["Si", 0.6261, 0.3856, 0.4036], ["Ge", 0.8882, 0.1258, 0.4013], ["Si", 0.607, 0.8821, 0.4004], ["Ge", 0.8747, 0.6294, 0.4119], ["Si", 0.0097, 0.2576, 0.3601], ["Ge", 0.2432, 0.9979, 0.3595], ["Si", 0.003, 0.7507, 0.3634], ["Ge", 0.2446, 0.499, 0.3629], ["Si", 0.5028, 0.2505, 0.3614], ["Ge", 0.7472, 0.0015, 0.3595], ["Si", 0.4975, 0.7458, 0.3583], ["Ge", 0.7527, 0.5079, 0.3598], ["Si", 0.1223, 0.125, 0.315], ["Ge", 0.3778, 0.375, 0.315], ["Si", 0.1223, 0.625, 0.315], ["Ge", 0.3778, 0.875, 0.315], ["Si", 0.6223, 0.125, 0.315], ["Ge", 0.8778, 0.375, 0.315], ["Si", 0.6223, 0.625, 0.315], ["Ge", 0.8778, 0.875, 0.315], ["Si", 0.0027, 0.0, 0.27], ["Ge", 0.2472, 0.25, 0.27], ["Si", 0.0027, 0.5, 0.27], ["Ge", 0.2472, 0.75, 0.27], ["Si", 0.5027, 0.0, 0.27], ["Ge", 0.7472, 0.25, 0.27], ["Si", 0.5027, 0.5, 0.27], ["Ge", 0.7472, 0.75, 0.27], ["Si", 0.1223, 0.375, 0.225], ["Ge", 0.3778, 0.125, 0.225], ["Si", 0.1223, 0.875, 0.225], ["Ge", 0.3778, 0.625, 0.225], ["Si", 0.6223, 0.375, 0.225], ["Ge", 0.8778, 0.125, 0.225], ["Si", 0.6223, 0.875, 0.225], ["Ge", 0.8778, 0.625, 0.225], ["Si", 0.0027, 0.25, 0.18], ["Ge", 0.2472, 0.0, 0.18], ["Si", 0.0027, 0.75, 0.18], ["Ge", 0.2472, 0.5, 0.18], ["Si", 0.5027, 0.25, 0.18], ["Ge", 0.7472, 0.0, 0.18], ["Si", 0.5027, 0.75, 0.18], ["Ge", 0.7472, 0.5, 0.18], ["Si", 0.1223, 0.125, 0.135], ["Ge", 0.3778, 0.375, 0.135], ["Si", 0.1223, 0.625, 0.135], ["Ge", 0.3778, 0.875, 0.135], ["Si", 0.6223, 0.125, 0.135], ["Ge", 0.8778, 0.375, 0.135], ["Si", 0.6223, 0.625, 0.135], ["Ge", 0.8778, 0.875, 0.135], ["Si", 0.0014, 0.9944, 0.0894], ["Ge", 0.255, 0.2462, 0.0889], ["Si", 0.9997, 0.5004, 0.0908], ["Ge", 0.2541, 0.746, 0.089], ["Si", 0.4996, 0.0032, 0.0888], ["Ge", 0.7482, 0.25, 0.0885], ["Si", 0.505, 0.4968, 0.0892], ["Ge", 0.7494, 0.7507, 0.0896], ["Si", 0.118, 0.369, 0.0488], ["Ge", 0.3903, 0.132, 0.0377], ["Si", 0.1206, 0.8641, 0.0453], ["Ge", 0.3823, 0.6209, 0.041], ["Si", 0.6062, 0.3588, 0.0436], ["Ge", 0.8768, 0.1145, 0.0425], ["Si", 0.6167, 0.8728, 0.0458], ["Ge", 0.8799, 0.6252, 0.0435], ["Si", 0.0177, 0.2318, 0.0028], ["Ge", 0.2266, 0.0107, 0.0014], ["Si", 0.0289, 0.7216, 0.998], ["Ge", 0.2311, 0.4974, 0.0017], ["Si", 0.515, 0.2033, 0.9752], ["Ge", 0.7308, 0.997, 0.9958], ["Si", 0.5236, 0.7351, 0.9977], ["Ge", 0.7252, 0.5087, 0.0043], ["Dy", 0.5043, 0.4506, 0.8959], ["Dy", 0.2244, 0.4366, 0.8361], ["O", 0.1844, 0.7727, 0.6806], ["O", 0.6021, 0.6385, 0.4698], ["O", 0.6343, 0.2964, 0.8766], ["O", 0.064, 0.0055, 0.6518], ["O", 0.4872, 0.7174, 0.7974], ["O", 0.4267, 0.2322, 0.5854], ["O", 0.2356, 0.9543, 0.9474], ["O", 0.7262, 0.2556, 0.6464], ["Dy", 0.7467, 0.3725, 0.8221], ["Dy", 0.2083, 0.0371, 0.8097], ["O", 0.811, 0.4301, 0.5939], ["Dy", 0.7619, 0.2734, 0.9289], ["O", 0.8138, 0.669, 0.6438], ["O", 0.7189, 0.7829, 0.8731], ["Dy", 0.4191, 0.9441, 0.9129], ["O", 0.7826, 0.4793, 0.9505], ["O", 0.6885, 0.7084, 0.7292], ["O", 0.5604, 0.0148, 0.8637], ["O", 0.5031, 0.4668, 0.7175], ["Dy", 0.7192, 0.904, 0.7228], ["O", 0.5672, 0.3169, 0.7877], ["O", 0.3372, 0.8947, 0.8523], ["O", 0.252, 0.4263, 0.5947], ["O", 0.2174, 0.2025, 0.6411], ["O", 0.7507, 0.463, 0.681], ["Dy", 0.0733, 0.4081, 0.6366], ["O", 0.1888, 0.0883, 0.7347], ["O", 0.8382, 0.0851, 0.729], ["O", 0.9369, 0.9828, 0.4936], ["Dy", 0.8544, 0.6023, 0.723], ["O", 0.2192, 0.396, 0.6919], ["O", 0.5539, 0.7874, 0.6491], ["O", 0.5256, 0.9573, 0.7308], ["O", 0.6473, 0.1294, 0.9731], ["O", 0.9162, 0.6279, 0.8893], ["Dy", 0.5788, 0.1244, 0.6201], ["O", 0.1219, 0.141, 0.9802], ["O", 0.117, 0.6203, 0.8456], ["Si", 0.8747, 0.1361, 0.7767], ["Dy", 0.0943, 0.9092, 0.7236], ["O", 0.034, 0.2937, 0.5749], ["O", 0.6245, 0.5258, 0.8455], ["O", 0.9842, 0.5491, 0.5096], ["O", 0.9173, 0.279, 0.7768], ["Dy", 0.5875, 0.6095, 0.6752], ["O", 0.3048, 0.2556, 0.5007], ["O", 0.1172, 0.1202, 0.4711], ["Dy", 0.2273, 0.2412, 0.5669], ["O", 0.4746, 0.7994, 0.9548], ["O", 0.7007, 0.8937, 0.7953], ["O", 0.2766, 0.4138, 0.9565], ["Dy", 0.5349, 0.7724, 0.5356], ["O", 0.896, 0.093, 0.8969], ["O", 0.3923, 0.0878, 0.7908], ["Si", 0.7194, 0.3998, 0.6341], ["O", 0.5332, 0.062, 0.489], ["Dy", 0.0042, 0.7331, 0.6488], ["Dy", 0.6348, 0.3316, 0.721], ["Dy", 0.2179, 0.5952, 0.5567], ["O", 0.9238, 0.8153, 0.5852], ["O", 0.3976, 0.8683, 0.4722], ["Dy", 0.0045, 0.2201, 0.8508], ["O", 0.9926, 0.0633, 0.796], ["O", 0.3766, 0.6013, 0.6634], ["O", 0.9818, 0.2768, 0.6783], ["Dy", 0.5098, 0.2523, 0.521], ["O", 0.8714, 0.0868, 0.5761], ["O", 0.4236, 0.1358, 0.9399], ["Dy", 0.8537, 0.2768, 0.5493], ["Si", 0.9873, 0.6934, 0.8482], ["O", 0.9502, 0.3037, 0.9643], ["O", 0.205, 0.8536, 0.7775], ["O", 0.7284, 0.2087, 0.49], ["O", 0.1891, 0.0389, 0.5819], ["O", 0.5504, 0.3325, 0.9544], ["O", 0.1156, 0.3565, 0.8886], ["Dy", 0.2875, 0.719, 0.8232], ["Dy", 0.3887, 0.0847, 0.7168], ["O", 0.4957, 0.4379, 0.4951], ["O", 0.9724, 0.7961, 0.9578], ["Dy", 0.0416, 0.9624, 0.9142], ["Dy", 0.3882, 0.3793, 0.6479], ["Dy", 0.8833, 0.1222, 0.6564], ["O", 0.0328, 0.5636, 0.6896], ["O", 0.1527, 0.0999, 0.8777], ["Dy", 0.0128, 0.9693, 0.5599], ["O", 0.3705, 0.3108, 0.8696], ["O", 0.7558, 0.9193, 0.947], ["Dy", 0.5037, 0.1951, 0.8376], ["O", 0.1062, 0.6022, 0.979], ["O", 0.4928, 0.2215, 0.682], ["Dy", 0.7193, 0.0257, 0.5216], ["O", 0.878, 0.3725, 0.4732], ["O", 0.7674, 0.1419, 0.8132], ["O", 0.0587, 0.5979, 0.5981], ["O", 0.5998, 0.9396, 0.5703], ["Dy", 0.7846, 0.7236, 0.9319], ["O", 0.5808, 0.4426, 0.6271], ["O", 0.0064, 0.8353, 0.8627], ["O", 0.6336, 0.6414, 0.981], ["Dy", 0.3629, 0.7881, 0.6398], ["Dy", 0.5022, 0.9139, 0.7998], ["Dy", 0.1068, 0.2677, 0.7335], ["Dy", 0.487, 0.5193, 0.7874], ["Dy", 0.2273, 0.5867, 0.7103], ["O", 0.6835, 0.6893, 0.5654], ["Dy", 0.7054, 0.6898, 0.8102], ["O", 0.1611, 0.2724, 0.8029], ["O", 0.3611, 0.7237, 0.5737], ["O", 0.7324, 0.4962, 0.7675], ["Dy", 0.7206, 0.833, 0.6153], ["Si", 0.1965, 0.0591, 0.6351], ["O", 0.6611, 0.1965, 0.5636], ["Dy", 0.7542, 0.9754, 0.8604], ["O", 0.7008, 0.8436, 0.4935], ["O", 0.2851, 0.5497, 0.7763], ["O", 0.8763, 0.3568, 0.8776], ["O", 0.3125, 0.9878, 0.656], ["Dy", 0.2491, 0.239, 0.9213], ["O", 0.2167, 0.692, 0.4957], ["O", 0.7219, 0.0002, 0.6551], ["O", 0.9077, 0.6738, 0.8041], ["Dy", 0.9871, 0.4691, 0.9221], ["O", 0.3765, 0.5509, 0.8558], ["O", 0.9229, 0.816, 0.7096], ["Dy", 0.866, 0.6176, 0.5686]]}, "definitions": "The barrier for holes is the channel's valence edge less the insulator's, and that for electrons is the insulator's conduction edge less the channel's. By our own rule, the glass's valence edge passes over one filled level for every 20 anions, which in oxides usually puts it 0.2 to 0.7 eV under the highest, and with nitrogen can put it further. Its conduction edge passes over up to as many empty levels that are spread over fewer than ten atoms.", "run_times": ["r²SCAN and HSE06 on the channel's crystal in our DFT code (8 atoms): 40 s on 16 vCPUs (AMD EPYC).", "melt, quench and vibrations of the glass with PET-MAD, 6 runs (102 atoms): 1,871 to 2,344 s each on 4 vCPUs (AMD EPYC, Intel Xeon).", "r²SCAN relaxation of the glass in our DFT code, 6 runs (102 atoms): 235 to 372 s each on 16 vCPUs (AMD EPYC, Intel Xeon).", "levels of the glass in our DFT code, once with HSE06 and twice with dielectric-dependent PBE0, 6 runs (102 atoms): 291 to 630 s each on 16 vCPUs (AMD EPYC, Intel Xeon).", "melt and quench of the insulator on the channel with PET-MAD, 10 runs (216 atoms): 834 to 1,366 s each on 16 vCPUs (AMD EPYC).", "r²SCAN relaxation of the stack in our DFT code, 10 runs (216 atoms): 158 to 418 s each on 16 vCPUs (AMD EPYC, Intel Xeon)."]}